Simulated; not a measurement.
{"formula": "HfSn(PO4)2", "space_group": "C2/m", "property": "Seebeck coefficient against doping and temperature", "of": {"carriers": "electrons"}, "method": {"name": "Boltzmann equation at a constant relaxation time, on HSE06's bands with spin–orbit coupling, as our own script fitted them to its levels and r²SCAN's", "program": "The DFT code and BoltzTraP2 26.3.1", "known_error": "In our only tests with gaps over 1 eV in r²SCAN, on three oxides and TiCoSb, whose gaps reach 2.2 eV, it fell short of all 14 measured coefficients, typically by a third."}, "notes": ["BoltzTraP2 interpolated the bands from 285 k-points that symmetry leaves distinct, and misses further points near the edges by about 1 meV.", "Each mass is that of one parabolic band with as many electrons and the same conductivity or Seebeck coefficient.", "The values without an axis are for grains of all orientations side by side. In so low a symmetry the axes are the conductivity's principal ones, which are found anew at each doping and temperature.", "While one sign of carrier conducts, the coefficient depends on how the relaxation time changes with energy, and not on its length. The second set of values has scattering in proportion to the density of states, which in doped crystals missed measurements by more, nearly always falling short, and sometimes had the wrong sign.", "Doping only moves the Fermi level in the static crystal's bands, which is crude at 10²¹ per cm³. Phonon drag and polarons are left out, and whether the crystal can be so doped or so heated isn't calculated.", "The remaining notes are on the crystal's structure and ground state.", "The gap in r²SCAN is typically 20 to 30% too narrow, by our tests."], "caution": "Some of these results are doubtful; see the notes after them.", "structure": {"cell": {"a": 8.341, "b": 5.349, "c": 7.483, "beta": 89.74}, "sites": [["Hf", "2a", 0, 0, 0], ["Sn", "2c", 0, 0, 0.5], ["P", "4i", 0.3559, 0, 0.7721], ["O", "4i", 0.2329, 0, 0.9249], ["O", "4i", 0.2845, 0, 0.5877], ["O", "8j", 0.0371, 0.2639, 0.2017]], "relaxed_in": "r²SCAN", "starting_structure": "a calculated one from the Alexandria database"}, "values": {"net_doping_per_cm3": [1e+18, 1e+19, 1e+20, 1e+21], "seebeck_coefficient_microvolt_per_K": {"300 K": [-727, -528, -330, -135], "600 K": [-774, -576, -377, -176], "900 K": [-794, -596, -397, -195]}, "seebeck_coefficient_with_scattering_by_density_of_states_microvolt_per_K": {"300 K": [-705, -507, -312, -137], "600 K": [-779, -581, -383, -187], "900 K": [-806, -608, -410, -210]}, "seebeck_coefficient_by_axis_microvolt_per_K": {"best conducting": {"300 K": [-734, -535, -337, -141], "600 K": [-778, -579, -380, -178], "900 K": [-794, -595, -396, -193]}, "second": {"300 K": [-714, -516, -318, -123], "600 K": [-771, -572, -374, -176], "900 K": [-800, -601, -403, -204]}, "third": {"300 K": [-692, -493, -294, -86], "600 K": [-735, -537, -338, -138], "900 K": [-781, -583, -386, -194]}}, "conductivity_over_relaxation_time_1e18_per_ohm_m_s": {"300 K": [0.0099, 0.099, 0.98, 9.2], "600 K": [0.0084, 0.084, 0.84, 7.9], "900 K": [0.0074, 0.074, 0.73, 7.0]}, "conductivity_over_relaxation_time_by_axis_1e18_per_ohm_m_s": {"best conducting": {"300 K": [0.022, 0.22, 2.2, 21], "600 K": [0.02, 0.2, 2.0, 19], "900 K": [0.017, 0.17, 1.7, 16]}, "second": {"300 K": [0.0053, 0.053, 0.52, 4.6], "600 K": [0.0042, 0.042, 0.42, 3.9], "900 K": [0.0037, 0.037, 0.37, 3.5]}, "third": {"300 K": [0.0023, 0.023, 0.22, 1.7], "600 K": [0.0014, 0.014, 0.14, 1.1], "900 K": [0.0011, 0.011, 0.11, 0.94]}}, "fermi_level_above_the_conduction_band_bottom_eV": {"300 K": [-0.16, -0.1, -0.04, 0.04], "600 K": [-0.37, -0.25, -0.13, 0.01], "900 K": [-0.58, -0.41, -0.23, -0.03]}, "conductivity_mass_in_electron_masses": {"300 K": [2.9, 2.9, 2.9, 3.1], "600 K": [3.3, 3.3, 3.4, 3.5], "900 K": [3.8, 3.8, 3.8, 4.0]}, "seebeck_mass_in_electron_masses": {"300 K": [6.1, 6.1, 6.0, 5.3], "600 K": [4.4, 4.4, 4.3, 3.9], "900 K": [3.4, 3.4, 3.4, 3.1]}, "highest_power_factor_over_relaxation_time_1e10_W_per_m_K2_s": {"300 K": 18, "600 K": 25, "900 K": 26}, "doping_at_that_power_factor_per_cm3": {"300 K": 6e+20, "600 K": 9e+20, "900 K": 1e+21}, "seebeck_coefficient_at_that_power_factor_microvolt_per_K": {"300 K": -177, "600 K": -186, "900 K": -195}, "gap_of_these_bands_eV": 5.07}, "ground_state": {"method": "r²SCAN", "program": "dft", "energy_above_hull_meV_per_atom": 55, "magnetic_order": "none"}, "notes_on_the_results": {"notes": ["The bands are r²SCAN's, corrected by a fit to HSE06's own levels at 48 k-points. Near the edges the fit misses a point that is left out of it by about 2 meV, on average.", "The bands have a gap of 5.07 eV, against a gap of 4.22 eV in r²SCAN with spin–orbit coupling.", "Within 0.3 eV of their bottom, the conduction bands have minima at the zone-boundary point k = (0.5, 0.5, 0) (2 valleys) and at the zone-boundary point k = (0, 0, 0.5) (one valley, 0.16 eV higher). Here k is in the reciprocal axes of the conventional cell. Valleys with a barrier of under 15 meV between them count as one.", "The highest power factor is sought among the dopings of 10¹⁷ to 10²¹ per cm³ that give the coefficient the carriers' own sign, and leave the Fermi level within 0.5 eV of the gap. At 900 K it is still rising at one of those limits."]}, "run_times": {"this_property": ["r²SCAN+SOC single point with band energies, 4 runs (12 atoms, 63 k-points): from 7 s (bands at 11 k-points) to 34 s (bands at 125 k-points) on 16 vCPUs (Intel Xeon), summing to 1.7 min.", "Gaussian-process model of a hybrid's correction to the bands, 3 runs: 1 s each on 4 vCPUs (AMD EPYC), summing to 3 s.", "HSE06+SOC single point with band energies, 2 runs (12 atoms, 24 k-points, light settings): 64 s (bands at 21 k-points) and 68 s (bands at 16 k-points) on 16 vCPUs (AMD EPYC).", "BoltzTraP2, band interpolation and Boltzmann transport (12 atoms, 6 bands, 285 irreducible k-points): 5 s on 4 vCPUs (AMD EPYC).", "BoltzTraP2, band interpolation and search for valleys (12 atoms, 6 bands, 285 irreducible k-points): 2 s on 4 vCPUs (AMD EPYC).", "Together these used 63 vCPU-minutes."]}}